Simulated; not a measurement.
{"formula": "SrCaRh2In4", "space_group": "Amm2", "property": "plasma frequency and Fermi velocity", "method": {"name": "r²SCAN", "program": "The DFT code and BoltzTraP2 26.3.1", "known_error": "In our tests on 28 metals, its plasma frequencies missed the measured ones by 13% in the median and were mostly too high, most of all in the magnets Fe and FeSn, at 1.7 and 2.6 times the measured."}, "notes": ["BoltzTraP2 interpolated the bands from 505 irreducible k-points. The sums over the Fermi surface are at 300 K, without spin–orbit coupling. The plasma frequency is Drude's, unscreened. All electrons are taken to have one mean free path λ, which isn't calculated. Correlations that make electrons heavier are left out."], "values": {"plasma_frequency_eV": 4.44, "rms_fermi_velocity_1e5_m_per_s": 6.2, "resistivity_times_mean_free_path_1e-16_ohm_m2": 16.3, "lowest_plasma_frequency_eV": 3.3, "highest_plasma_frequency_eV": 4.96, "resistivity_times_mean_free_path_along_best_axis_1e-16_ohm_m2": 12.4, "resistivity_times_mean_free_path_along_worst_axis_1e-16_ohm_m2": 27.6}, "structure": {"cell": {"a": 7.897, "b": 4.409, "c": 10.621}, "sites": [["Sr", "2a", 0, 0, 0], ["Ca", "2b", 0.5, 0, 0.1223], ["Rh", "2a", 0, 0, 0.2777], ["Rh", "2b", 0.5, 0, 0.8456], ["In", "4c", 0.2001, 0, 0.7136], ["In", "4c", 0.3068, 0, 0.408]], "relaxed_in": "r²SCAN", "starting_structure": "a calculated one from the Open Quantum Materials Database"}, "ground_state": {"method": "r²SCAN", "program": "dft", "energy_above_hull_meV_per_atom": 7, "magnetic_order": "none"}, "notes_on_the_results": {"notes": ["The plasma frequency is 4.96 eV along b, 4.87 along a and 3.30 along c, with a root mean square of 4.44. On their own k-mesh, these sums have 0.45 states per eV and atom at the Fermi level.", "The resistivity times λ is 12.4 × 10⁻¹⁶ Ω m² along b, 15.0 along a and 27.6 along c, with a harmonic mean of 16.3."]}, "run_times": {"this_property": ["r²SCAN single point with band energies (8 atoms, 240 k-points, bands at 90 k-points): 37 s on 4 vCPUs (AMD EPYC).", "r²SCAN single point with band energies, 4 runs (8 atoms, 240 k-points): from 23 s (bands at 228 k-points) to 27 s (bands at 320 k-points) on 16 vCPUs (AMD EPYC), summing to 98 s.", "BoltzTraP2, band interpolation and Boltzmann transport, 3 runs (8 atoms, 6 bands): from 5 s (90 irreducible k-points) to 5 s (505 irreducible k-points) on 4 vCPUs (Intel Xeon), summing to 15 s.", "Together these used 30 vCPU-minutes."]}}